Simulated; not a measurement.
{"material": "amorphous SiO₂/largely crystalline HfO₂ with an oxide layer of 75% Sr and 25% Mo", "family": "dipole layers between amorphous silica and largely crystalline hafnia", "design": {"dopant": "Sr", "codopant": "Mo", "share": 25}, "added_cations_1e14_per_cm2": {"Mo": 1.81, "Sr": 5.44}, "method": "Learned potentials made this structure. NEP89 quenched the two films, and PET-MAD relaxed them, and then, with every mass set to 25 u, melted the middle of the stack at 5000 K, held it at 3200 K for 4.5 ps, cooled it to 1400 K in 9 ps and then to 100 K, and relaxed it. r²SCAN at 500 eV (PAW, Γ point, dipole correction) then relaxed it for up to 12 steps, towards 0.12 eV/Å. Atoms tagged 0 stayed where the potentials put them, and those tagged 2 moved as one body. The undoped stacks' and crystalline oxides' values were calculated beforehand in the DFT code, with the same PAW files. A threshold shift is the vacuum step of a blank, which is the same stack with a layer of HfO₂, less this stack's.", "check_against_measurements": "This method missed its check: for six elements, differences between mean shifts were 0.32 V off, where 0.25 was allowed and predicting no change gives 0.44. That supports a large change's direction, and not its size. The other quantities are unchecked. No measured shift was compared for Mo. Measured with Sr alone, in other stacks: the most negative of five caps of unknown dose (Kirsch et al., Applied Physics Letters, 2008), whose shifts were 0.25 to 0.6 V in size (Sivasubramani et al., VLSI Symposium 2007).", "limits": "There is no silicon channel, gate metal or fixed charge, and the layer was put at the interface by hand. The potentials have no explicit long-range electrostatics. PET-MAD's energies favour large dipoles more than r²SCAN's do, so it probably exaggerates differences between layers. The slab's free faces can set its gap. The melt's height is fixed by an assumed volume for each oxide, which the added thickness mostly repeats.", "note": "This is one small glass. Its step scatters from glass to glass by 0.6 to 1.2 V, depending on the layer, so only the mean of many is a prediction. A state's shares are as the DFT code divides it among the atoms, and another division would give other shares.", "zero_of_the_shifts": "The blank only adds HfO₂ to HfO₂, which should shift nothing, yet its vacuum step lies 0.26 ± 0.05 V from that of the stack with no layer, for an unknown cause. So the zero of these shifts is unsure by about that much, and those from the blank were mostly more negative than the measured ones.", "threshold_shift_of_all_cells_V": {"mean": -0.851, "standard_error": 0.081, "cells": 127, "mean_from_the_stack_with_no_layer": -0.588}, "r2SCAN": {"vacuum_step_hafnia_less_silica_eV": -1.422, "slab_gap_eV": 2.287, "highest_filled_state_shares": {"O": 0.95, "Si": 0.02, "Hf": 0.0, "Sr": 0.02, "Mo": 0.0}, "lowest_empty_state_shares": {"O": 0.39, "Si": 0.01, "Hf": 0.02, "Sr": 0.0, "Mo": 0.58}, "threshold_shift_V": -0.171, "largest_force_left_eV_per_angstrom": 0.053, "dopants": {"Mo": {"effective_coordination_number": 4.58, "oxygen_bond_angstrom": 1.834, "share_of_its_oxygens_on_Si": 0.2, "share_of_its_oxygens_on_Hf": 0.5}, "Sr": {"effective_coordination_number": 5.04, "oxygen_bond_angstrom": 2.539, "share_of_its_oxygens_on_Si": 0.48, "share_of_its_oxygens_on_Hf": 0.48}}, "Si_O_Si_bridges": 42, "oxygens_on_one_Si": 12, "O_O_bonds": 0}, "structure_from_the_learned_potentials": {"cell_angstrom": [10.5, 10.5, 29.0], "elements": "O O O Si O Si O Si O O O Si Si O Si O Si O O Si O O O Si Si O O O Si Si O Si O Si O Si O Si O Si O O Si O Si O O O O Si O O O O O O O O O O Si O Si O Si O O O O O Si O O O O O Hf O Hf Hf Hf Hf O O O O Hf O O Hf O O Hf O O Hf O O Hf O O O Hf O O O O Hf O Hf Hf O O O Hf O Hf O Hf O Hf O O Hf O O O O O O O O O O Hf Hf O Hf O Hf O O Hf O O O Sr Sr Sr O Mo Mo O O O O Sr O O O O Sr Sr O", "tags": "00010110010111000001011011011100011010101001101101001010110000110101000111112111221121212222221222112111212122122211121211122221211211212212211211111111111111111111", "positions_angstrom": [[5.747, 2.725, 7.448], [1.735, 3.892, 5.48], [0.318, 4.396, 7.626], [6.135, 3.271, 8.909], [6.294, 5.914, 7.309], [4.551, 4.694, 12.786], [2.294, 4.11, 9.385], [0.259, 4.372, 5.999], [9.318, 0.576, 5.218], [6.033, 8.346, 14.398], [5.131, 6.697, 5.213], [9.612, 9.692, 10.625], [0.904, 4.877, 9.06], [9.402, 3.815, 12.694], [8.843, 1.992, 5.878], [10.344, 5.91, 5.596], [7.461, 5.685, 8.411], [9.013, 8.357, 5.858], [1.593, 8.544, 7.582], [6.812, 8.045, 10.383], [6.5, 4.325, 5.258], [5.653, 8.865, 9.564], [9.808, 10.035, 12.164], [5.953, 2.95, 5.859], [1.491, 8.049, 9.112], [6.24, 7.751, 11.852], [3.918, 0.04, 8.445], [10.42, 4.435, 10.269], [0.136, 4.438, 11.898], [4.233, 8.94, 8.81], [9.634, 3.344, 5.388], [9.035, 6.769, 6.06], [1.346, 0.962, 8.251], [3.618, 3.996, 10.264], [5.751, 3.699, 12.274], [6.416, 5.857, 5.679], [0.383, 8.746, 10.09], [2.049, 9.017, 6.1], [6.365, 2.215, 10.127], [10.226, 0.905, 8.281], [7.149, 6.592, 9.707], [4.352, 7.884, 7.551], [3.193, 3.701, 6.208], [1.196, 6.467, 9.095], [5.247, 7.634, 13.18], [0.735, 9.336, 5.242], [2.966, 8.407, 9.731], [5.105, 6.008, 13.491], [9.304, 1.963, 7.447], [5.422, 2.27, 11.493], [8.743, 6.346, 7.633], [9.842, 10.011, 7.555], [0.633, 5.838, 12.491], [4.4, 3.028, 5.295], [8.182, 8.942, 10.335], [3.531, 5.275, 6.689], [4.922, 4.259, 9.336], [3.641, 5.08, 11.474], [7.236, 1.981, 5.543], [2.794, 10.474, 6.207], [9.833, 9.723, 5.954], [7.792, 6.409, 5.105], [0.766, 7.72, 16.119], [8.61, 4.993, 16.138], [3.943, 6.858, 6.315], [9.683, 0.657, 9.807], [7.516, 4.09, 8.728], [1.34, 3.278, 12.366], [2.828, 7.73, 5.502], [3.059, 2.506, 7.33], [2.815, 0.906, 7.56], [5.859, 1.092, 12.45], [5.952, 7.941, 20.271], [4.325, 5.626, 18.907], [10.137, 7.701, 14.974], [1.412, 2.827, 19.795], [0.484, 5.613, 23.465], [1.488, 5.587, 19.292], [0.061, 4.076, 19.032], [0.53, 0.971, 19.86], [2.235, 8.277, 22.36], [7.483, 5.613, 23.465], [1.302, 1.023, 17.766], [3.576, 3.784, 13.746], [7.485, 6.866, 21.881], [5.605, 2.692, 20.212], [9.234, 8.276, 22.363], [9.474, 5.682, 19.694], [7.482, 4.142, 22.077], [5.731, 3.026, 22.367], [0.483, 9.392, 22.077], [9.232, 4.465, 23.892], [7.485, 0.361, 23.471], [7.482, 1.615, 21.889], [4.211, 9.544, 18.886], [0.484, 0.36, 23.471], [5.738, 9.714, 23.892], [2.234, 4.463, 23.895], [2.469, 5.701, 17.517], [7.368, 7.387, 18.237], [7.486, 9.394, 22.074], [9.111, 2.94, 17.82], [7.567, 6.298, 19.813], [1.059, 4.071, 17.189], [5.728, 1.658, 23.843], [8.115, 2.33, 15.203], [2.232, 6.906, 23.833], [0.341, 7.338, 19.611], [5.733, 6.908, 23.835], [3.982, 5.613, 23.463], [2.437, 2.488, 16.901], [3.98, 4.14, 22.075], [9.232, 9.712, 23.895], [9.235, 1.656, 23.843], [4.404, 0.867, 19.856], [8.997, 8.156, 20.227], [2.243, 9.558, 18.208], [2.231, 1.653, 23.846], [7.679, 9.344, 18.986], [5.731, 4.468, 23.889], [5.215, 3.815, 18.286], [6.149, 4.262, 16.451], [0.225, 7.164, 17.572], [2.231, 3.023, 22.37], [0.483, 6.865, 21.88], [3.984, 6.866, 21.88], [2.236, 9.711, 23.89], [0.988, 2.502, 14.962], [9.236, 6.906, 23.837], [6.399, 0.288, 19.65], [2.244, 8.046, 20.284], [0.483, 1.613, 21.888], [3.609, 4.164, 16.943], [3.923, 2.038, 18.302], [9.232, 3.025, 22.369], [4.098, 7.493, 19.635], [3.98, 1.614, 21.888], [5.736, 8.277, 22.361], [9.32, 2.917, 20.319], [3.986, 0.36, 23.47], [3.988, 9.393, 22.077], [8.995, 0.512, 19.346], [7.598, 2.07, 19.574], [0.484, 4.14, 22.078], [3.81, 8.349, 13.004], [3.33, 1.697, 15.304], [8.413, 1.687, 12.472], [9.749, 0.538, 16.525], [4.649, 10.378, 14.15], [3.878, 2.502, 10.942], [7.779, 3.464, 16.519], [2.292, 2.386, 13.702], [1.407, 9.22, 16.298], [2.493, 0.83, 12.988], [7.978, 9.67, 17.113], [0.477, 9.386, 19.055], [1.316, 8.146, 12.774], [3.005, 7.639, 17.866], [2.407, 0.329, 20.044], [1.838, 6.516, 15.72], [6.965, 4.551, 19.136], [7.757, 7.534, 15.875], [0.074, 4.969, 14.79], [6.699, 2.304, 17.775]]}, "structure_after_r2SCAN": {"cell_angstrom": [10.5, 10.5, 29.0], "elements": "O O O Si O Si O Si O O O Si Si O Si O Si O O Si O O O Si Si O O O Si Si O Si O Si O Si O Si O Si O O Si O Si O O O O Si O O O O O O O O O O Si O Si O Si O O O O O Si O O O O O Hf O Hf Hf Hf Hf O O O O Hf O O Hf O O Hf O O Hf O O Hf O O O Hf O O O O Hf O Hf Hf O O O Hf O Hf O Hf O Hf O O Hf O O O O O O O O O O Hf Hf O Hf O Hf O O Hf O O O Sr Sr Sr O Mo Mo O O O O Sr O O O O Sr Sr O", "tags": "00010110010111000001011011011100011010101001101101001010110000110101000111112111221121212222221222112111212122122211121211122221211211212212211211111111111111111111", "positions_angstrom": [[5.747, 2.725, 7.448], [1.735, 3.892, 5.48], [0.318, 4.396, 7.626], [6.13, 3.282, 8.902], [6.294, 5.914, 7.309], [4.531, 4.757, 12.743], [2.292, 4.164, 9.361], [0.259, 4.372, 5.999], [9.318, 0.576, 5.218], [5.982, 8.421, 14.342], [5.131, 6.697, 5.213], [9.599, 9.722, 10.624], [0.89, 4.905, 9.042], [9.381, 3.908, 12.637], [8.843, 1.992, 5.878], [10.344, 5.91, 5.596], [7.461, 5.685, 8.411], [9.013, 8.357, 5.858], [1.593, 8.544, 7.582], [6.822, 8.057, 10.362], [6.5, 4.325, 5.258], [5.658, 8.87, 9.546], [9.768, 10.085, 12.157], [5.953, 2.95, 5.859], [1.481, 8.067, 9.114], [6.26, 7.77, 11.831], [3.918, 0.04, 8.445], [10.368, 4.443, 10.199], [0.119, 4.477, 11.815], [4.232, 8.941, 8.809], [9.634, 3.344, 5.388], [9.035, 6.769, 6.06], [1.346, 0.962, 8.251], [3.62, 4.057, 10.226], [5.73, 3.746, 12.252], [6.416, 5.857, 5.679], [0.386, 8.787, 10.091], [2.049, 9.017, 6.1], [6.342, 2.232, 10.126], [10.226, 0.905, 8.281], [7.154, 6.599, 9.699], [4.352, 7.884, 7.551], [3.193, 3.701, 6.208], [1.155, 6.496, 9.083], [5.231, 7.681, 13.126], [0.735, 9.336, 5.242], [2.964, 8.404, 9.723], [5.088, 6.062, 13.462], [9.304, 1.963, 7.447], [5.391, 2.313, 11.486], [8.743, 6.346, 7.633], [9.842, 10.011, 7.555], [0.665, 5.877, 12.354], [4.4, 3.028, 5.295], [8.186, 8.956, 10.307], [3.531, 5.275, 6.689], [4.923, 4.286, 9.291], [3.675, 5.167, 11.403], [7.236, 1.981, 5.543], [2.794, 10.474, 6.207], [9.833, 9.723, 5.954], [7.792, 6.409, 5.105], [0.796, 7.894, 15.872], [8.594, 5.148, 15.906], [3.943, 6.858, 6.315], [9.675, 0.677, 9.797], [7.516, 4.09, 8.728], [1.294, 3.288, 12.232], [2.828, 7.73, 5.502], [3.059, 2.506, 7.33], [2.815, 0.906, 7.56], [5.809, 1.135, 12.445], [5.964, 8.14, 20.0], [4.344, 5.819, 18.634], [10.175, 7.859, 14.724], [1.411, 3.018, 19.489], [0.488, 5.815, 23.193], [1.491, 5.781, 19.037], [0.052, 4.279, 18.765], [0.511, 1.153, 19.6], [2.238, 8.479, 22.089], [7.486, 5.815, 23.193], [1.275, 1.182, 17.536], [3.495, 3.866, 13.648], [7.488, 7.068, 21.61], [5.607, 2.886, 19.949], [9.237, 8.478, 22.092], [9.468, 5.88, 19.425], [7.485, 4.344, 21.806], [5.734, 3.228, 22.095], [0.486, 9.594, 21.806], [9.235, 4.667, 23.621], [7.488, 0.563, 23.199], [7.485, 1.817, 21.618], [4.218, 9.728, 18.625], [0.487, 0.562, 23.2], [5.741, 9.916, 23.621], [2.237, 4.665, 23.623], [2.493, 5.889, 17.267], [7.368, 7.56, 17.981], [7.489, 9.596, 21.802], [9.115, 3.097, 17.56], [7.56, 6.476, 19.548], [1.053, 4.284, 16.929], [5.732, 1.86, 23.572], [8.146, 2.446, 14.978], [2.235, 7.108, 23.561], [0.341, 7.525, 19.361], [5.736, 7.11, 23.563], [3.985, 5.815, 23.191], [2.409, 2.663, 16.716], [3.983, 4.342, 21.803], [9.235, 9.914, 23.624], [9.238, 1.858, 23.572], [4.406, 1.047, 19.608], [8.99, 8.338, 19.967], [2.24, 9.736, 17.983], [2.234, 1.855, 23.574], [7.685, 9.527, 18.732], [5.734, 4.67, 23.617], [5.219, 3.985, 18.015], [6.138, 4.373, 16.178], [0.238, 7.329, 17.31], [2.234, 3.225, 22.098], [0.486, 7.067, 21.608], [3.987, 7.068, 21.608], [2.239, 9.913, 23.619], [0.941, 2.556, 14.82], [9.239, 7.108, 23.565], [6.393, 0.477, 19.381], [2.256, 8.25, 20.007], [0.486, 1.815, 21.616], [3.604, 4.324, 16.71], [3.931, 2.202, 18.056], [9.235, 3.227, 22.097], [4.112, 7.68, 19.365], [3.984, 1.816, 21.616], [5.739, 8.479, 22.089], [9.334, 3.109, 20.053], [3.989, 0.562, 23.199], [3.991, 9.595, 21.805], [8.985, 0.686, 19.139], [7.601, 2.252, 19.32], [0.487, 4.342, 21.806], [3.803, 8.39, 12.905], [3.31, 1.799, 15.171], [8.383, 1.775, 12.422], [9.803, 0.692, 16.183], [4.574, 10.402, 14.134], [3.856, 2.565, 10.916], [7.781, 3.606, 16.271], [2.258, 2.417, 13.568], [1.43, 9.395, 16.048], [2.464, 0.849, 12.889], [8.04, 9.844, 16.875], [0.459, 9.553, 18.802], [1.35, 8.188, 12.674], [3.013, 7.825, 17.611], [2.402, 0.508, 19.786], [1.88, 6.708, 15.461], [6.987, 4.723, 18.843], [7.828, 7.672, 15.648], [0.103, 5.093, 14.649], [6.7, 2.455, 17.524]]}, "run_times": ["melt and quench of 2 cells with the learned potential PET-MAD, 64 runs (164 atoms): 2,013 to 4,847 s each on 4 vCPUs (AMD EPYC, Intel Xeon).", "r²SCAN relaxation, 128 runs (164 atoms): 104 to 1,006 s each on 16 vCPUs (AMD EPYC, Intel Xeon).", "HSE06 single point, 4 runs (164 atoms): 482 to 941 s each on 16 vCPUs (AMD EPYC, Intel Xeon)."]}